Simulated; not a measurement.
{"formula": "C11H9N5OS", "space_group": "P-1", "property": "effective masses", "method": {"name": "r²SCAN+rVV10 without spin–orbit coupling or phonons, as the bare bands' conductivity masses, averaged over each edge's carriers at 300 K", "program": "The DFT code and BoltzTraP2 26.3.1"}, "notes": ["A carrier's mass is the harmonic mean over directions.", "The distance to the next band is the least at one k-point, among the states within 0.1 eV of the edge.", "Values are capped at 50 mₑ. A heavier mass is only rough, and the interpolation's noise can make it far too light.", "Coordinates of k are in the reciprocal axes of the conventional cell.", "The remaining notes are on the crystal's structure and ground state.", "In a crystal of molecules, the gap in r²SCAN+rVV10 was typically 35 to 45% narrower than by G₀W₀ in our tests."], "structure": {"cell": {"a": 7.825, "b": 8.652, "c": 8.683, "alpha": 106.67, "beta": 97.22, "gamma": 95.15}, "sites": [["C", "2i", 0.0005, 0.3762, 0.2942], ["C", "2i", 0.0232, 0.7873, 0.7973], ["C", "2i", 0.0755, 0.5104, 0.7673], ["C", "2i", 0.1211, 0.8362, 0.9524], ["C", "2i", 0.1761, 0.5595, 0.9222], ["C", "2i", 0.1967, 0.7234, 0.0148], ["C", "2i", 0.2631, 0.4441, 0.9864], ["C", "2i", 0.2884, 0.0376, 0.4586], ["C", "2i", 0.3458, 0.4632, 0.142], ["C", "2i", 0.4201, 0.2204, 0.3688], ["C", "2i", 0.4803, 0.7193, 0.7413], ["H", "2i", 0.0297, 0.123, 0.2532], ["H", "2i", 0.054, 0.3827, 0.6971], ["H", "2i", 0.0791, 0.4155, 0.4141], ["H", "2i", 0.143, 0.9635, 1.0232], ["H", "2i", 0.2745, 0.7635, 0.1348], ["H", "2i", 0.279, 0.219, 0.6846], ["H", "2i", 0.3621, 0.561, 0.2545], ["H", "2i", 0.3929, 0.6105, 0.6687], ["H", "2i", 0.4049, 0.8127, 0.8006], ["O", "2i", 0.3613, 0.0592, 0.3282], ["N", "2i", 0.2839, 0.2929, 0.8926], ["N", "2i", 0.3043, 0.1875, 0.5639], ["N", "2i", 0.3741, 0.2191, 0.9799], ["N", "2i", 0.3881, 0.3022, 0.509], ["N", "2i", 0.4116, 0.3225, 0.1313], ["S", "2i", 0.2046, 0.8609, 0.4699]], "relaxed_in": "r²SCAN+rVV10", "starting_structure": "a measured one from the Crystallography Open Database"}, "values": {"electron_mass_mₑ": 9.2, "electron_masses_by_direction_mₑ": {"at 15° from [110]": 6.8, "at 15° from [1−10]": 7.3, "at 19° from the normal to the ab plane": 23}, "electron_density_of_states_mass_mₑ": 9.0, "effective_density_of_conduction_states_at_300_K_per_cm3": 6.7e+20, "conduction_bottom_at": "near k = (−0.1, 0.03, 0.27)", "distance_to_the_next_conduction_band_eV": 0.01, "hole_mass_mₑ": 7.0, "hole_masses_by_direction_mₑ": {"at 17° from [1−11]": 3.2, "at 16° from [10−1]": 10, "at 18° from [011]": "over 50"}, "hole_density_of_states_mass_mₑ": 10, "effective_density_of_valence_states_at_300_K_per_cm3": 7.9e+20, "valence_top_at": "near k = (−0.08, 0.25, 0.4)", "distance_to_the_next_valence_band_eV": 0.0}, "ground_state": {"method": "r²SCAN+rVV10", "program": "dft", "energy_above_hull_meV_per_atom": 286, "magnetic_order": "none"}, "notes_on_the_results": {"notes": ["The valence band comes within 0.02 eV of its top at a point near k = (−0.1, 0.03, 0.27) too.", "Holes, whose edge lies at a point near k = (−0.08, 0.25, 0.4): 3.20 mₑ at 17° from [1−11], 10.3 at 16° from [10−1] and 50 at 18° from [011], with a harmonic mean of 6.99. Their band comes within 0.02 eV of that edge at a point near k = (−0.1, 0.03, 0.27), where the gap counts as direct. Their density-of-states mass, with all bands and valleys, is 9.96 mₑ. At the edge's own wavevector, the next band lies 0.15 eV lower. Among the states within 0.1 eV of the edge, that vertical distance falls to zero.", "The remaining notes are on the crystal's structure and ground state.", "Its volume ends 6% smaller than in the measured structure from which it began. The calculation leaves out thermal and zero-point expansion."], "on_the_method": {"known_error": "We have no test on crystals of molecules or on bands as narrow as its electrons' and holes', whose masses depend strongly on the functional, and whose real carriers often hop as small polarons."}}, "run_times": {"this_property": ["r²SCAN+rVV10 single point with band energies, 6 runs (54 atoms, 18 k-points): from 6 s (bands at 2 k-points) to 65 s (bands at 320 k-points) on 16 vCPUs, summing to 3.4 min.", "BoltzTraP2, band interpolation and Boltzmann transport (54 atoms, 10 bands, 583 irreducible k-points): 6 s on 4 vCPUs (Intel Xeon).", "Together these used 55 vCPU-minutes."]}}